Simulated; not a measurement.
{"formula": "Cs4VS4", "space_group": "P4_2/nmc", "property": "magnetic ground state among collinear orders", "method": {"name": "r²SCAN+rVV10", "program": "dft", "known_error": "On insulators without a U in our tests, it told rightly whether a magnet has a net moment or is an antiferromagnet in 124 of 135, missed measured ordered moments by 0.4 μB on average, and gave an order to 9 of 22 that really have none. Its competing phases and elements may have used any of our builds. Put on one zero, their energies agreed within 0.13 meV per atom in nine of ten, but about one magnetic run in fifty ended in another state."}, "notes": ["The moments are spins alone, and a site's is that within a sphere whose radius is about 0.4 of its atom's shortest bond.", "Without a U, the gap in r²SCAN+rVV10 of a compound with moments on an open d shell can be several times too narrow."], "caution": "Some of these results are doubtful; see the notes after them.", "structure": {"origin_choice": 2, "cell": {"a": 9.471, "c": 7.192}, "sites": [["Cs", "8g", 0.25, 0.0321, 0.606], ["V", "2a", 0.75, 0.25, 0.75], ["S", "8g", 0.25, 0.5524, 0.0823]], "relaxed_in": "r²SCAN+rVV10", "starting_structure": "a calculated one from the Alexandria database"}, "values": {"magnetic_order": "ferromagnetic", "kind_of_order_is_decided_in_this_method": false, "net_moment_μB_per_formula_unit": 1.0, "magnetisation_T": 0.036, "site_moments_μB": {"V": 0.88}, "list_of_orders": [{"order": "parallel spins", "energy_meV_per_magnetic_atom": 0}, {"order": "spins opposed in all of the V–V pairs at 7.19 Å and half at 7.60 Å", "energy_meV_per_magnetic_atom": 0.6}, {"order": "spins opposed in none of the V–V pairs at 7.19 Å and half at 7.60 Å", "energy_meV_per_magnetic_atom": 0.7}, {"order": "spins opposed in none of the V–V pairs at 7.19 Å and all at 7.60 Å", "energy_meV_per_magnetic_atom": 1.6}]}, "ground_state": {"method": "r²SCAN+rVV10", "program": "dft", "energy_above_hull_meV_per_atom": 0}, "notes_on_the_results": {"notes": ["By their coarse meshes of k-points, the list's energies can be several meV off.", "The magnetic order is undecided, since the lowest states are too close to rank with confidence. One of them has opposed spins and no net moment, and the values are for another. The spins lie 7.2 Å or more apart and hardly couple, so they would be paramagnetic at all but the lowest temperatures.", "This is the lowest state found from five collinear starts. The list's distances and energies, per V, are from rougher runs with fewer k-points, on the structure relaxed from parallel spins. With the full k-points, and relaxed only where that promised a gain, the best other state lies 0.6 meV per V higher. The gap depends on the order: in r²SCAN+rVV10 and on the same k-points, another state, with opposed spins and no net moment, has a gap that is 0.16 eV wider. The list leaves out the state without moments, which lies at +493."]}}